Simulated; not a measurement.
{"formula": "La3Ni2B2N3", "space_group": "I4/mmm", "property": "vacancy", "of": {"defect": "Ni vacancy", "charge": 0}, "method": {"name": "r²SCAN supercell, relaxed in a fixed cell", "program": "dft", "known_error": "In 25 pure metals the vacancy's energy was 0.3 eV from the measured one on average and up to 1.1 eV off; no alloy or metallic compound was checked, and of magnetic compounds only two oxides, whose O vacancies were 0.3 and 0.9 eV too high."}, "notes": ["It is in a supercell of 90 atoms that repeats every 11.3 Å.", "In the compound the chemical potential of Ni is at most its element's, and wherever it is lower, the vacancy costs less by as much."], "values": {"formation_energy_with_its_atom_put_in_its_element_eV": 1.37, "the_same_with_no_atom_moved_eV": 1.79, "element_as": "ferromagnetic fcc Ni (space group Fm-3m)", "change_of_net_moment_muB": 0.0}, "structure": {"cell": {"a": 3.761, "c": 19.882}, "sites": [["La", "2a", 0, 0, 0], ["La", "4e", 0, 0, 0.3691], ["Ni", "4d", 0, 0.5, 0.25], ["B", "4e", 0, 0, 0.2006], ["N", "2b", 0, 0, 0.5], ["N", "4e", 0, 0, 0.1279]], "relaxed_in": "r²SCAN", "starting_structure": "a measured one from the Crystallography Open Database"}, "ground_state": {"method": "r²SCAN", "program": "dft", "energy_above_hull_meV_per_atom": 14, "magnetic_order": "none"}, "notes_on_the_results": {"notes": ["Relaxing moves the nearest atoms: 4 B by 0.06 Å outwards.", "A learned potential (PET-OMat) gave DFT its first guess, and found no other low minimum by pushing the atoms around this vacancy."]}, "run_times": {"this_property": ["The learned potential PET-OMat, relaxations of a supercell with a vacancy (89 atoms, 1 defect position): 52 s on 16 vCPUs (AMD EPYC).", "r²SCAN relaxation in a fixed cell, 2 runs (16 k-points): 54 s (89 atoms, 5 steps) and 72 s (90 atoms, 4 steps) on 16 vCPUs (Intel Xeon).", "r²SCAN single point, 4 runs (89 atoms): from 25 s (16 k-points) to 2.6 min (5×5×5 k-mesh) on 16 vCPUs, summing to 5.5 min.", "r²SCAN single point, 2 runs (10 atoms): 10 s (144 k-points) and 30 s (1,125 k-points) on 4 vCPUs (Intel Xeon).", "Together these used 2.3 vCPU-hours.", "Its runs, timed or not, include those on the perfect crystal, but not any shared ones behind its element's energy."]}}